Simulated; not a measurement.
{"formula": "In6GaBi2", "space_group": "Amm2", "property": "Bader charges", "method": {"name": "r²SCAN+rVV10, with Bader's analysis of the density", "program": "our DFT code", "known_error": "In our tests on over 100 crystals, our DFT code's and VASP's mean charges of an element differed by 0.01 e in the median, and by about 0.3 e at most, in perchlorates, where our DFT code's match a calculation with all the electrons."}, "notes": ["Sites are numbered by element in the order of the structure's list, and are given only where an element's atoms differ by 0.05 e or more.", "A Bader charge is not an oxidation state: in a salt it's usually smaller, and in an alloy it also counts how the atoms share the space.", "Our own script averages the atoms' charges, and gives any maximum of the density on a bond between two like atoms of a non-metal or metalloid to those atoms.", "Electrons between the atoms, as in an electride, count as an atom's unless the density has a maximum there.", "The values leave out spin–orbit coupling."], "values": {"mean_charges_e": {"In": 0.16, "Ga": -0.31, "Bi": -0.34}, "charges_of_unlike_sites_e": {"In1": 0.12, "In2": 0.17, "In3": 0.21, "In4": 0.13}, "mean_basin_volumes_Å3": {"In": 26.3, "Ga": 21.4, "Bi": 33.8}}, "structure": {"cell": {"a": 4.331, "b": 15.819, "c": 7.216}, "sites": [["In", "2a", 0, 0, 0], ["In", "2b", 0.5, 0, 0.3139], ["In", "4d", 0, 0.1896, 0.4513], ["In", "4e", 0.5, 0.1119, 0.7262], ["Ga", "2a", 0, 0, 0.5869], ["Bi", "4e", 0.5, 0.1785, 0.1242]], "relaxed_in": "r²SCAN+rVV10", "starting_structure": "a calculated one from the Alexandria database"}, "ground_state": {"method": "r²SCAN+rVV10", "program": "our DFT code", "energy_above_hull_meV_per_atom": 67, "magnetic_order": "none"}, "run_times": {"this_property": ["Our DFT code, r²SCAN+rVV10 single point with Bader charges (9 atoms, 384 k-points): 25 s on 16 vCPUs (Intel Xeon)."]}}